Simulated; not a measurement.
{"formula": "BaMn2As2", "space_group": "I4/mmm", "property": "the elastic constants, and the bulk, shear and Young's moduli, in a hybrid", "method": {"name": "small strains in a hybrid, starting from the crystal as relaxed in B3LYP", "program": "dft", "run_in": "B3LYP", "as_run": ["The DFT code strained the relaxed crystal in B3LYP. Its stresses aren't corrected for its coarse k-mesh, since we make no such correction for a magnetic insulator."], "in_general": "The crystal is strained slightly along each independent direction, in the hybrid that relaxed it and its own magnetic order. Each cell's atoms are relaxed on a coarse k-mesh, and r²SCAN's change of stress on a fine one corrects for that, except in a magnetic or correlated insulator, or where a strain nearly closes r²SCAN's gap. The moduli are Hill's means at 0 K. The DFT code relaxes the crystal and each strained cell's atoms, and gives the stresses. Our own scripts combine them and fit the constants."}, "notes": ["The DFT code strained the relaxed crystal in B3LYP. Its stresses aren't corrected for its coarse k-mesh, since we make no such correction for a magnetic insulator."], "structure": {"cell": {"a": 4.26, "c": 13.882}, "sites": [["Ba", "2a", 0, 0, 0], ["Mn", "4d", 0, 0.5, 0.25], ["As", "4e", 0, 0, 0.3593]], "relaxed_in": "B3LYP", "starting_structure": "a calculated one from the Materials Project"}, "values": {"bulk_modulus_in_GPa": 43, "shear_modulus_in_GPa": 21, "Young's_modulus_in_GPa": 55}, "notes_on_the_results": {"notes": ["Elastic constants in GPa (atoms relaxed under strains of about 1%, x along a and y in the plane of a and b): C₁₁ = 102, C₁₂ = 8.9, C₁₃ = 23.3, C₃₃ = 74.6, C₄₄ = 11.7, C₆₆ = 24.2.", "A polycrystal, by Hill's mean: bulk modulus 43.2 GPa, shear modulus 21.5 GPa, Young's modulus 55.3 GPa, Poisson's ratio 0.29."]}, "run_times": {"this_calculation": ["B3LYP relaxation in a fixed cell for the elastic constants, 5 runs (5 atoms, 75 k-points, spin-polarised): from 21 s (2 steps) to 1.8 min (4 steps) on 16 vCPUs, summing to 4.2 min."]}}